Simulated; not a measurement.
{"formula": "CuCo2(PO4)2", "space_group": "P-1", "property": "Bader charges", "method": {"name": "r²SCAN+U (U = 2.3 eV on Co), with Bader's analysis of the density", "program": "our DFT code", "known_error": "In our tests on over 100 crystals, our DFT code's and VASP's mean charges of an element differed by 0.01 e in the median, and by about 0.3 e at most, in perchlorates, where our DFT code's match a calculation with all the electrons."}, "notes": ["Sites are numbered by element in the order of the structure's list, and are given only where an element's atoms differ by 0.05 e or more.", "A Bader charge is not an oxidation state: in a salt it's usually smaller, and in an alloy it also counts how the atoms share the space.", "Our own script averages the atoms' charges, and gives any maximum of the density on a bond between two like atoms of a non-metal or metalloid to those atoms.", "The remaining notes are on the crystal's structure and ground state.", "r²SCAN+U can choose the wrong magnetic order, or give one to a crystal that really has none."], "caution": "The crystal's structure or ground state is in some doubt; see the notes after the results.", "structure": {"cell": {"a": 4.819, "b": 5.241, "c": 6.482, "alpha": 72.38, "beta": 86.6, "gamma": 68.45}, "sites": [["Cu", "1a", 0, 0, 0], ["Co", "2i", 0.289, 0.2486, 0.3171], ["P", "2i", 0.3608, 0.3522, 0.782], ["O", "2i", 0.1546, 0.6584, 0.6684], ["O", "2i", 0.2361, 0.2242, -0.0022], ["O", "2i", 0.3281, 0.6442, 0.1687], ["O", "2i", 0.3969, 0.1552, 0.638]], "relaxed_in": "r²SCAN+U (U = 2.3 eV on Co)", "starting_structure": "a calculated one from the Open Quantum Materials Database"}, "values": {"mean_charges_e": {"Cu": 1.26, "Co": 1.48, "P": 3.87, "O": -1.5}, "charges_of_unlike_sites_e": {"O1": -1.52, "O2": -1.47, "O3": -1.47, "O4": -1.52}, "mean_basin_volumes_Å3": {"Cu": 11.1, "Co": 10.2, "P": 2.7, "O": 13.5}}, "ground_state": {"method": "r²SCAN+U", "program": "our DFT code", "energy_above_hull_meV_per_atom": 0, "magnetic_order": "antiferromagnetic", "kind_of_order_is_decided_in_this_method": false}, "notes_on_the_results": {"notes": ["The remaining notes are on the crystal's structure and ground state.", "The magnetic order is undecided, since the lowest states are too close to rank with confidence.", "The crystal has moments on Cu, which has no U, and in our tests on such compounds the gap in r²SCAN+U was typically a third of HSE06's."]}, "run_times": {"this_property": ["Our DFT code, r²SCAN+U single point with Bader charges (26 atoms, 176 k-points, spin-polarised): 80 s on 16 vCPUs (AMD EPYC)."]}}